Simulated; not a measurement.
{"formula": "Ba4Bi2O", "space_group": "I4mm", "property": "infrared spectrum", "method": {"name": "r²SCAN+rVV10, from the harmonic vibrations at Γ and the Born charges, with the response to a field in r²SCAN", "program": "dft", "known_error": "In our tests of r²SCAN on 200 measured infrared and Raman lines of 41 crystals, half of the frequencies were within 1.6% and nine in ten within 7%, soft ones worst, but no intensity was compared with a measurement."}, "notes": ["By symmetry, the optical modes are B1, seen in Raman spectra alone; and 5A1 + 6E, seen in both Raman and infrared spectra.", "The lines are at their harmonic, transverse frequencies. Stability away from Γ wasn't calculated. Only some are described one by one, mostly the strongest. Intensities are areas, averaged over directions and for a mole of the formula as it's written. A relative one has the largest as 100. Brackets give the direction of the field that is absorbed. Only the main shares of the kinetic energy are given. A line with no motion named may still stretch bonds.", "The remaining notes are on the crystal's structure and ground state.", "The ground state's two gaps alone don't show whether spin–orbit coupling has inverted the bands.", "Without spin–orbit coupling, the gap in r²SCAN+rVV10 of a compound of Pb, Bi or Po can be far wider than the real one, as it is in PbTe and Bi₂Te₃.", "With spin–orbit coupling a gap in r²SCAN+rVV10 is usually too narrow, unless the bands are inverted, so it needn't be nearer the real one than the gap without."], "caution": "Some of these results are doubtful; see the notes after them.", "structure": {"cell": {"a": 5.26, "c": 18.766}, "sites": [["Ba", "2a", 0, 0, 0], ["Ba", "2a", 0, 0, 0.3436], ["Ba", "4b", 0, 0.5, 0.1632], ["Bi", "2a", 0, 0, 0.5276], ["Bi", "2a", 0, 0, 0.8024], ["O", "2a", 0, 0, 0.144]], "relaxed_in": "r²SCAN+rVV10", "starting_structure": "a calculated one from the Materials Project"}, "values": {"infrared_active_lines": 11, "strongest_line_cm-1": 201, "its_intensity_km_per_mol": 1524, "total_intensity_km_per_mol": 2839, "highest_polar_longitudinal_frequency_cm-1": 244, "lines": [{"frequency_cm-1": 45, "symmetry": "E (⊥ c)", "relative_intensity": 0, "raman_active": true, "kinetic_energy": "Bi 63%, Ba 37%"}, {"frequency_cm-1": 56, "symmetry": "E (⊥ c)", "relative_intensity": 3, "raman_active": true, "kinetic_energy": "Ba 87%"}, {"frequency_cm-1": 66, "symmetry": "E (⊥ c)", "relative_intensity": 26, "raman_active": true, "kinetic_energy": "Ba 51%, Bi 48%"}, {"frequency_cm-1": 69, "symmetry": "A1 (∥ c)", "relative_intensity": 3, "raman_active": true, "kinetic_energy": "Ba 50%, Bi 45%"}, {"frequency_cm-1": 79, "symmetry": "A1 (∥ c)", "relative_intensity": 6, "raman_active": true, "kinetic_energy": "Ba 50%, Bi 48%"}, {"frequency_cm-1": 92, "symmetry": "A1 (∥ c)", "relative_intensity": 10, "raman_active": true, "kinetic_energy": "Bi 61%, Ba 38%"}, {"frequency_cm-1": 108, "symmetry": "E (⊥ c)", "relative_intensity": 7, "raman_active": true, "kinetic_energy": "Ba 96%"}, {"frequency_cm-1": 201, "symmetry": "E (⊥ c)", "relative_intensity": 100, "raman_active": true, "kinetic_energy": "O 95%", "motion": "stretches Ba–O"}, {"frequency_cm-1": 217, "symmetry": "A1 (∥ c)", "relative_intensity": 30, "raman_active": true, "kinetic_energy": "O 88%", "motion": "stretches Ba–O"}], "all_absorbing_lines_cm-1": [45, 56, 66, 69, 74, 79, 92, 106, 108, 201, 217], "their_relative_intensities": [0, 3, 26, 3, 1, 6, 10, 0, 7, 100, 30]}, "ground_state": {"method": "r²SCAN+rVV10", "program": "dft", "energy_above_hull_meV_per_atom": 0, "magnetic_order": "none"}, "notes_on_the_results": {"notes": ["The Born charges, as means over directions and each element's atoms, are 2.55 for Ba, −3.47 for Bi and −3.25 for O.", "Spin–orbit coupling more than halves the gap in r²SCAN+rVV10, so these values, which leave it out, may be far off."]}, "run_times": {"this_property": ["r²SCAN+rVV10 finite-difference Γ-point phonons with their ground state (7 atoms, 100 k-points): 3.9 min on 16 vCPUs (AMD EPYC).", "r²SCAN DFPT permittivity and Born charges with their ground state (7 atoms, 100 k-points, 1,008-point k-mesh for the field's response in a reduced basis): 9.9 min on 16 vCPUs (Intel Xeon).", "Together these used 3.7 vCPU-hours."]}}